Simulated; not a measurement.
{"formula": "Ca2HfZrO6", "space_group": "P2_1/c", "property": "point defect", "of": {"defect": "F on O's site", "site": ["O", "4e", 0.3549, 0.0401, 0.2489]}, "method": {"name": "r²SCAN supercell at one k-point, searched from several starting structures in PBEsol, relaxed in VASP, given its energies by single points in our DFT code, corrected for its size, and set against HSE06's band edges", "program": "VASP 6.6.1 for the supercells' structures, with our DFT code for their energies, our DFT code for the band edges and the permittivity, and pydefect 0.10.1 for the correction", "known_error": "Twenty donors' levels were 0.15 eV from measured ones on average, but the seven deeper than 0.1 eV were 0.4 off and the worst 1.4; formation energies were 0.5 eV off for Schottky and Frenkel pairs, nearly all in halides, and a like calculation of neutral oxygen vacancies was 0.8 eV off. All those tests but the oxygen vacancies' had VASP's energies for the supercells, and not our DFT code's. The cells weren't relaxed again in our DFT code, which would usually change the energies only slightly. A capture's relaxation and emission peak are more sensitive to that."}, "notes": ["The remaining notes are on the crystal's structure and ground state.", "The gap in r²SCAN is typically 20 to 30% too narrow, by our tests."], "caution": "Some of these results are doubtful; see the notes after them.", "values": {"host_band_gap_eV": 5.86, "stable_charges": [1, 0], "further_charges_may_be_stable": true, "transition_levels": [{"charges": "+1/0", "above_valence_band_eV": 5.4, "below_conduction_band_eV": 0.46, "kind": "electron localised at the defect"}], "formation_energy_with_fermi_level_at_valence_band_top_eV": {"+1": -3.83, "0": 1.57, "-1": 7.76}, "formation_energy_with_fermi_level_in_mid_gap_eV": -0.9, "growth_for_these_energies": {"favours_the_defect": "most", "chemical_potentials_from_elements_at_0_K_eV": {"F": -5.72, "O": -5.43}, "in_equilibrium_with": ["solid CaZrO₃ from the Materials Project", "solid CaF₂ from the Materials Project", "solid ZrO (structure by analogy)"]}, "unpaired_electrons": {"+1": 0, "0": 1}, "capture_of_a_carrier": {"charge_before": 0, "captures": "hole", "zero_phonon_line_eV": 5.4, "relaxation_energy_eV": 1.05, "mean_phonon_energy_meV": 77, "huang_rhys_factor": 13.7, "classical_barrier_to_nonradiative_capture_eV": 4.48, "emission_peak_if_radiative_eV": 4.34, "emission_width_at_300_K_eV": 0.71}}, "structure": {"cell": {"a": 5.567, "b": 5.753, "c": 9.737, "beta": 124.85}, "sites": [["Ca", "4e", 0.2367, 0.051, 0.7501], ["Hf", "2a", 0, 0, 0], ["Zr", "2d", 0.5, 0, 0.5], ["O", "4e", 0.1407, 0.2016, 0.4436], ["O", "4e", 0.2449, 0.6998, 0.444], ["O", "4e", 0.3549, 0.0401, 0.2489]], "relaxed_in": "r²SCAN", "starting_structure": "a calculated one from the Alexandria database"}, "ground_state": {"method": "r²SCAN", "program": "our DFT code", "energy_above_hull_meV_per_atom": 0, "magnetic_order": "none"}, "notes_on_the_results": {"notes": ["Charges from +1 to −1 were calculated, in a supercell of 80 atoms whose images lie 11.1 Å apart. There, at one mean-value k-point, away from Γ, VASP relaxed 13 defect structures with PBEsol, and then, with r²SCAN, the best at each charge that the defect held. A relaxation stops, often at its first step in the second functional, once it is predicted to gain under 4 meV more in the first or 8 meV in the second, and that gain is counted. One that runs out of steps may have up to 50 meV left. The size correction (after Kumagai and Oba) uses a static permittivity of 27 to 45 by axis. Of three sites it is on the one that is lowest at a charge of +1, by 0.06 and 0.07 eV in PBEsol. Its other charges were started only there, and on another site its levels may differ.", "Aligned by the mean electrostatic potential, HSE06's valence-band top lies 0.73 eV below r²SCAN's, and its conduction-band bottom 0.33 eV above r²SCAN's, whose gap is 4.79 eV with the supercell's settings. These values leave out spin–orbit coupling, which narrows the ground state's gap by 0.03 eV. Unless it is said below, a deep level stays put while those edges move, so its depth changes by that edge's shift.", "The formation energies and levels are from single points in our DFT code with r²SCAN, at the same k-point, on the structures that VASP relaxed: the perfect cell's and the defect's at charges of +1 and −1, and also as the trapped electron distorts it. The elements' energies are our DFT code's too, as the chemical potentials are. The structures, the spins, the orbitals that decide which states count and the relaxation that follows a capture are VASP's. So are r²SCAN's own gap and band edges above, and the energy by which the perfect crystal traps a carrier, which therefore compares only roughly with the energies here.", "At the level (+1/0) the electron is localised on a single Zr (one with 1 F and 5 O neighbours). Its energy is taken from the orbital that it fills, in the distorted cell with that orbital empty, since r²SCAN would spread it out, and moves with the conduction-band bottom from r²SCAN to HSE06. It isn't known whether the defect can turn negative, since no starting structure put a second electron into the first one's distortion.", "At a charge of +1, it has 1 Hf at 2.24 Å, 1 Zr at 2.29 Å and 2 Ca at 2.38 to 2.52 Å, where O had 1 Hf at 2.09 Å, 1 Zr at 2.10 Å and 2 Ca at 2.33 to 2.44 Å. At a charge of 0 the defect has the localised electron. 74% of its orbital is on one Zr. The Zr's 5 bonds to O, of 1.99 to 2.09 Å, lengthen by between 0.02 and 0.13 Å, and its bond to F, of 2.29 Å, hardly changes.", "At a charge of −1 it or the atoms near it can rearrange, but the best such structure that was found misses being stable by 0.33 eV where it comes nearest: it has 1 Hf at 2.26 Å, 2 Ca at 2.29 Å, 1 Zr at 2.30 Å and 3 O at 2.55 to 2.72 Å, where O had 1 Hf at 2.09 Å, 1 Zr at 2.10 Å and 2 Ca at 2.33 to 2.44 Å, and lies 0.8 Å off the site.", "At a charge of 0 the defect can capture a hole from the valence-band top, which frees 5.40 eV. The atoms then move, by 1.8 amu^½ Å in mass-weighted distance, and give 1.05 eV to phonons, so the emission peaks at 4.34 eV. Of that relaxation, 0.38 eV is the correction for the cell's size, mostly for the ions' polarisation beyond it. The motion and its forces are only those within the cell. By the forces that set off that motion, the phonons' mean energy is 77 meV, and so the Huang–Rhys factor is 14. That makes the band 0.67 eV wide at half its height in the cold, and 0.71 eV at 300 K. The two states' parabolas cross 4.5 eV up, which is the classical barrier to capture without light. Any error in HSE06's gap passes into these energies. Stiff modes rule the phonons' mean energy, so the Huang–Rhys factor is a lower bound. The hole is taken from its band's edge, though by this method it first traps itself in this crystal, by 0.66 eV, which would lower the zero-phonon line by as much. In our tests in GaN, this method's emission peaks were 0.15 to 0.9 eV too low.", "By this method an electron also traps itself in the perfect crystal, by 0.20 eV, so no more than the rest of its depth binds it to the defect.", "F₂ and O₂ are taken as no richer than at 1000 K and 1 bar, and all else is at 0 K. With the Fermi level less than 3.83 eV above the valence-band top its energy is below zero, so it would form until it had pushed the Fermi level back.", "Only the nearest neighbours are listed, so longer bonds may be left out. HSE06 often makes so wide a gap too narrow, by a few tenths of an eV or, in the widest, by over 2 eV, so levels may lie further from one edge or both than is given, and one just inside the true gap may be missed. The edges' error also passes into the formation energies of charged states, and of those with a shallow or localised carrier."]}, "run_times": {"this_property": ["Our DFT code, r²SCAN single point (20 atoms, 36 k-points): 16 s on 4 vCPUs (Intel Xeon).", "Our DFT code, HSE06 single point with band energies (20 atoms, 24 k-points, bands at 3 k-points): 71 s on 16 vCPUs (AMD EPYC).", "Our DFT code, r²SCAN single point with band energies (20 atoms, 72 k-points, bands at 4 k-points): 28 s on 4 vCPUs (Intel Xeon).", "Our DFT code, r²SCAN DFPT Γ-point phonons, permittivity and Born charges with their ground state (20 atoms, 36 k-points, further k-points of its own for the field's response): 61 s on 16 vCPUs (AMD EPYC).", "pydefect, finite-size charge corrections, 19 runs: 2 to 5 s each on 4 vCPUs (AMD EPYC), summing to 45 s.", "Our DFT code, r²SCAN single point, 4 runs (80 atoms, 1 k-point): from 33 s to 38 s (charged cell) on 4 vCPUs (Intel Xeon), summing to 2.4 min.", "Our DFT code, r²SCAN single point with band energies (20 atoms, 72 k-points, bands at 14 k-points): 27 s on 4 vCPUs (Intel Xeon).", "Its runs, timed or not, include those on the perfect crystal, and any on an element, but not those behind its hull of competing phases."]}}